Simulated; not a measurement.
{"formula": "SnSe", "space_group": "R3m", "property": "relaxed structure and formation energy", "method": {"name": "r²SCAN+rVV10", "program": "dft"}, "notes": ["A learned potential took the relaxation's first steps, and DFT finished it. No distortion of lower symmetry was looked for, except any that an order of spins or orbitals brings, so the crystal may be unstable against one.", "The hull is built from a list of measured and predicted phases of these elements, in the same method. Most of those were relaxed by a learned potential and then loosely by DFT, which in a few left the potential's cell as it was.", "The formation energy is relative to grey Sn and trigonal Se.", "With spin–orbit coupling a gap in r²SCAN+rVV10 is usually too narrow, so it needn't be nearer the real one than the gap without."], "caution": "Some of these results are doubtful; see the notes after them.", "structure": {"cell": {"a": 4.224, "c": 10.494}, "sites": [["Sn", "3a", 0, 0, 0], ["Se", "3a", 0, 0, 0.4836]], "relaxed_in": "r²SCAN+rVV10", "before_relaxation": {"source": "a calculated one from the Alexandria database", "space_group": "R3m", "cell": {"a": 4.278, "c": 10.495}, "sites": [["Sn", "3a", 0, 0, 0], ["Se", "3a", 0, 0, 0.4937]]}}, "values": {"formation_energy_eV_per_atom": -0.439, "energy_above_hull_meV_per_atom": 40, "cohesive_energy_eV_per_atom": 3.52, "band_gap_eV": 0.17, "gap_is_direct": true, "least_direct_gap_eV": 0.17, "density_g_per_cm3": 6.07, "volume_Å3_per_atom": 27.02, "magnetic_order": "none", "formation_energy_with_spin_orbit_eV_per_atom": -0.429, "band_gap_with_spin_orbit_eV": 0.0, "states_at_fermi_level_with_spin_orbit_per_eV_per_atom": 0.0, "dimensions_of_bonding": 3, "is_polar": true, "nearest_neighbours_Å": {"Sn–Se": 2.9}, "neighbours": {"Sn": "6 Se (3 at 2.90 and 3 at 3.10 Å) [SnSe₆ octahedron, angles 86 to 93°]", "Se": "6 Sn (3 at 2.90 and 3 at 3.10 Å)"}, "lowest_mixture_of_other_formulas": [{"formula": "Sn5Se6", "space_group": "C2/m", "share_of_atoms": 0.917, "formation_energy_eV_per_atom": -0.422, "structure_is_from": "Alexandria"}, {"formula": "Sn", "share_of_atoms": 0.083}], "energy_above_that_mixture_meV_per_atom": -52}, "measured": ["Measured on SnSe (orthorhombic alpha-SnSe, Pnma): band gap 0.96 eV (single crystal, 300 K).", "Measured on SnSe (orthorhombic GeS type, Pnma): band gap 0.9 eV.", "Measured on SnSe (Pnma): band gap 0.9 eV (indirect).", "Measured on SnSe (Pnma): cohesive energy 619 kJ/mol (heats of formation).", "Measured on SnSe (orthorhombic distorted rock salt, Pnma): density 6.18 g/cm³ (300 K).", "Measured on SnSe (Pnma): density 6.2 g/cm³.", "Measured on SnSe (Pnma): density 6.179 g/cm³ (273 K).", "Measured on SnSe (Pnma): formation enthalpy -88.7 kJ/mol (298.15 K).", "Measured on SnSe (Pnma): smallest direct gap 1.3 eV.", "Measured on SnSe (Pnma): smallest direct gap 1.3 eV (bulk).", "Measured on SnSe (orthorhombic (GeS-type, Pnma)): smallest direct gap 1.07 eV (single crystal, 20 K, photoreflectance).", "Measured on SnSe (Fm-3m): volume 27.27 Å³/atom (diffraction)."], "notes_on_the_results": {"notes": ["The values with spin–orbit coupling rest on a further run, with no atom moved. All the others leave it out. The states at the Fermi level that it has with the coupling are averaged over about 0.1 eV, and the mesh of k-points doesn't resolve so few.", "With a gap as narrow as this crystal's, r²SCAN+rVV10 can put the wrong valley lowest, as it does in Ge.", "Through its 6 Se, Sn shares edges with 12 Sn, and corners with 6 Sn (Sn–Se–Sn 175°).", "The crystal lies 40 meV per atom above another structure of this formula, one from the Materials Project in space group Pnma. That structure has a formation energy of −0.478 eV per atom and 27.2 Å³ per atom, and is listed with 8 atoms in its primitive cell. On its own mesh of k-points, that structure's gap is 1.0 eV in r²SCAN+rVV10. The Materials Project or the COD lists a sample in that space group.", "No moments survive from a start with parallel spins.", "The band gap is direct, at a point near k = (0.48, 0.05, 0.44). Here k is in the reciprocal axes of the conventional cell.", "With spin–orbit coupling any gap is at most 0.04 eV.", "In r²SCAN+rVV10, a gap as narrow as this crystal's is often half the real one, or less."], "on_the_method": {"known_error": "On compounds with a large volume per atom in our tests, it missed measured formation enthalpies by 0.06 eV per atom and volumes by 1.7% on average. Its competing phases and elements may have used any of our builds. Put on one zero, their energies agreed within 0.13 meV per atom in nine of ten, but about one magnetic run in fifty ended in another state."}}, "run_times": {"relaxation_and_ground_state": ["The learned potential PET-MAD, first guess at the structure, which DFT may not use (2 atoms): 15 s on 4 vCPUs (AMD EPYC).", "r²SCAN+rVV10 single point, 2 runs (2 atoms): 5 s (6×6×6 k-mesh) and 6 s (196 k-points, spin-polarised) on 4 vCPUs (AMD EPYC).", "r²SCAN+rVV10 relaxation, 2 runs (2 atoms): 8 s (7×7×7 k-mesh, 7 steps) and 10 s (9×9×9 k-mesh, 5 steps) on 4 vCPUs (AMD EPYC).", "r²SCAN+rVV10 single point with band energies, 6 runs (2 atoms, 432 k-points): from 5 s (bands at 96 k-points) to 7 s (bands at 30 k-points) on 4 vCPUs (AMD EPYC), summing to 36 s.", "r²SCAN+rVV10+SOC single point with band energies (2 atoms, 6×6×6 k-mesh, bands at 13 k-points): 8 s on 4 vCPUs (AMD EPYC).", "r²SCAN+rVV10+SOC single point with density of states (2 atoms, 14×14×14 k-mesh): 14 s on 16 vCPUs (AMD EPYC).", "Together these used 9.6 vCPU-minutes."]}}